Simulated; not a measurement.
{"formula": "Zr2PN", "space_group": "P6_3/mmc", "property": "optical response and colour of a metal", "method": {"name": "r²SCAN", "program": "dft", "known_error": "In our tests on 21 metals, its reflectance near 633 nm missed the measured one by 4 percentage points in the median, but by 19 to 28 in copper, TiN and AuAl₂, and in an earlier test by 38 in VN."}, "notes": ["The spectrum is that of independent particles, without local fields or spin–orbit coupling. The free electrons' damping isn't calculated, but taken as 0.1 eV. The transitions between bands are smeared by 0.1 eV, and their lifetimes, which would smooth peaks and dips, are left out.", "A reflectance is a flat surface's at normal incidence, and the colour is that of its mirror reflection in daylight. They and ε are means over polarisations. The film is free-standing and has that mean ε, and the sunlight is AM1.5G. The sphere is far smaller than the wavelength, and a value for a range is a mean over photon energy. The dip is the lowest clear local minimum from 390 to 750 nm, and its place is only rough.", "The lowest plasmon is taken as the first energy at which ε₁ rises through zero with an ε₂ under 2, or under 5 if that zero is sharp. The strongest peak of energy loss can lie far higher. Over 8 eV ε₁ often grazes zero, so the plasmon can be many eV wide, and another zero could have counted. Its energy hasn't been tested against measurement."], "values": {"unscreened_plasma_energy_of_free_electrons_eV": 2.92, "least_unscreened_plasma_energy_over_polarisations_eV": 2.43, "polarisation_of_plasmon_and_onset": "across c", "lowest_plasmon_eV": 17.88, "interband_onset_eV": null, "reflectance_percent": {"450 nm": 51, "550 nm": 50, "633 nm": 55, "650 nm": 55}, "permittivity_at_633_nm": {"ε1": 0.13, "ε2": 19}, "dip_in_reflectance": {"wavelength_nm": 520, "reflectance_percent": 49}, "interband_ε2": {"0.5 eV": 57, "0.75 eV": 49, "1 eV": 40, "1.25 eV": 31, "1.5 eV": 25, "2 eV": 18, "3 eV": 15, "5 eV": 7.2}, "colour_CIELAB": {"L*": 77, "a*": 3, "b*": -1, "C*": 3}, "sunlight_absorbed_by_an_opaque_piece_percent": 43, "daylight_through_a_10_nm_film_percent": 25, "width_of_hyperbolic_range_eV": 0.0, "absorption_of_a_small_sphere_in_water_um2_per_um3": {"400 to 700 nm": 15, "700 to 1350 nm": 4.9}, "mean_interband_ε2_from_800_to_2500_nm": 39}, "structure": {"cell": {"a": 3.419, "c": 11.99}, "sites": [["Zr", "4f", "1/3", "2/3", 0.602], ["P", "2c", "1/3", "2/3", 0.25], ["N", "2a", 0, 0, 0]], "relaxed_in": "r²SCAN", "starting_structure": "a calculated one from the Open Quantum Materials Database"}, "ground_state": {"method": "r²SCAN", "program": "dft", "energy_above_hull_meV_per_atom": 101, "magnetic_order": "none"}, "notes_on_the_results": {"notes": ["The free electrons' plasma energy is 2.92 eV (3.1 across c and 2.4 along c). The plasmon is given for light polarised across c, where the crystal conducts best. That polarisation's ε₁ first rises through zero at 0.72 eV, but with an ε₂ of 56 that is too damped to count as a plasmon. The lowest zero that is sharp, or has little loss, is the plasmon at 17.88 eV.", "For light polarised across c, the ε₂ of the transitions between bands is already over 1 at 0.3 eV, the lowest energy that is looked at, so no onset is given. A clear window, in which it stays under 1 just above the plasmon, is looked for only where the plasmon lies under 5 eV.", "At 633 nm, by axis, ε is −4.1 + 17i across c and 8.6 + 23i along c. Depending on the polarisation, it reflects 56% across c and 52% along c, a contrast of 5 points by the unrounded values.", "The absorption of a small sphere of it in water has no strong, clear peak between 0.5 and 5 eV, but rises to 54 μm² per μm³ by 5 eV. The sphere's plasmon needs ε₁ near −3.5 and a small ε₂.", "From 0.75 eV to 2.36 eV, ε₁ is negative for one polarisation and positive for another, and that is the widest of several such stretches. But to count as hyperbolic it has to be larger in size than ε₂ in both, and no such range is 0.05 eV wide. Within that stretch it comes nearest at 1.92 eV, where ε is −4.4 + 17i across c and 8.4 + 23i along c."]}, "run_times": {"this_property": ["r²SCAN single point with independent-particle optics (8 atoms, 676 k-points, 93 bands, k·p interpolation between the k-points): 65 s on 4 vCPUs (Intel Xeon)."]}}